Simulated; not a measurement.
{"title": "A matched pair for the selective deposition of In₂O₃: InMe₃, with SiMe₃(NMe₂) as the inhibitor, on Mo(110) and on HfO₂", "precursor": "InMe₃ [trimethylindium]", "inhibitor": "SiMe₃(NMe₂) [(dimethylamino)trimethylsilane]", "co-reactant": "H₂O [water]", "series": ["Selective deposition: each precursor, after SiMe₃(NMe₂) [(dimethylamino)trimethylsilane], on two surfaces. The first is bare Mo(110), and the second is amorphous HfO₂ with 6.7 OH per nm²"], "method": "Plane-wave PAW DFT, on periodic slabs. Learned potentials quenched any glass and proposed the poses and paths, and r²SCAN+rVV10 refined the lowest, so it gives the structures, bond lengths and charges. The other functionals' energies are single points on those structures, with hybrids only where the slab has a gap. A lower pose or path may exist, and only a few sorts of first reaction were searched. On a layer those were up to three sorts at what is left of the surface, and one attack on the inhibitor.", "known_errors": "Such calculations failed our test of whether they predict a measured selectivity. A kinetic rule, which we fixed beforehand, turned their energies into a call of growth on one surface, on the other, or with no selectivity. It was right for 22 of 50 published cases (44%), where always saying “no selectivity” is right for 25. Of the 25 selective cases it got 6 and had 3 backwards, and it called 9 of the other 25 selective. Where all the functionals agreed it was right for 19 of 38. On 24 further cases it got 11, as does that same guess. This tests the slabs, the energies and that rule together, and says nothing of any one energy's accuracy. The simpler comparisons of rates that are given here weren't tested themselves, and neither they nor the methods' agreement should be read as a forecast of whether or where a film grows. Each surface is one small, ideal patch, which is taken to stay as it is. A rate is that of the most reactive site that was found, however scarce, so a face with few such sites can seem as reactive as one with many. Steps, grain boundaries, dirt, later reactions, the precursor's decomposition in the gas and the growth of nuclei are left out, so a ratio of first steps' rates isn't a film's selectivity. This method's transition states missed our check against measurements: r²SCAN+rVV10 put 18 of 19, mostly of small molecules on silicon and metals, lower against the gas than experiments do, and was off by 0.38 eV on average (76% of their mean size, or 3.7 decades in a rate at 250 °C), and rev-vdW-DF2 by 0.30 eV (59%). A second check judged r²SCAN+rVV10's mean errors by pass marks that we fixed beforehand. Its measurements are mostly of small molecules, and its desorptions mostly of weakly bound ones, near 200 K. The 55 free-energy barriers to desorption from metals were 22% off, mostly too high, which passes, but is no better than guessing one value for all (rev-vdW-DF2 was 30% off, mostly too low, and misses). Without Au and Ag r²SCAN+rVV10's error is 32%, which would miss. The 31 on bare oxides and graphite were 18% off, which passes (rev-vdW-DF2 was 29% off, and misses). The 20 prefactors of desorption were 1.5 decades off, mostly too high, which only just passes, but is no better than guessing one value for all. The 16 free-energy barriers to a first reaction on metals were 26% off, mostly too low, which misses (rev-vdW-DF2 was 26% off, mostly too low, and misses). The 14 free-energy barriers to a layer's decomposition on metals were 51% off, mostly too high, which misses, and is no better than guessing one value for all (rev-vdW-DF2 was 50% off, and misses). The worst was four times too high, in a perfect layer that left its fragments no free site, and 3 more layers gave no value. The 10 chances that a precursor reacts at a collision were 4.2 decades off, too high in 8, which misses, and is no better than guessing one value for all (rev-vdW-DF2 was 4.0 decades off, too high in 8, and misses). About half of those references are our estimates from the dose that saturates a face, whereas the calculation is for its best site. The 12 chances that H₂ or CH₄ reacts at a collision with a metal were 1.6 decades off, too high in 12, which passes (rev-vdW-DF2 was 1.0 decades off, too high in 10, and passes). The 43 full layers' densities were 27% off, which misses. On metals the outcome was right for 42 of 43 molecules that react on heating, and 18 of 27 that leave whole, which misses. Another 5 of its slowest cases hadn't ended. No rate was checked for a precursor of Mo, Ru or Hf, on a native oxide, or for any precursor on a layer.", "definitions": "Energies are electronic ones, in eV, with no zero-point term. A binding energy, a top and a reaction energy count from the surface and the molecule apart, and are negative where they lie lower. A reaction's top is its highest saddle, or what stands in for one, and its products may lie higher still. Its barrier is that top above the whole molecule's bound state, as it's given. No barrier was searched between that state and the gas or a path's start, so the desorption barrier is taken as the binding's size. A reaction's values are those of the site where its path was followed, and its product may lie lower at another. A table of the fastest reaction's rates takes each method's own fastest at each temperature. But on a layer each reaction's way in from the gas was followed too, and gives the top where it's the harder step. A layer's loss counts from the intact layer, with any co-reactant apart. It's that of one of the better-held molecules, so a weaker one may go sooner, and the last ones later. A method that has no value for it is given r²SCAN+rVV10's in the fates. Those and the uptakes are a freshly dosed layer's, before any co-reactant. A star marks what is bound to the surface, and ·H a molecule or ligand that has taken up a hydrogen.", "rates": {"about": "Rates are by transition-state theory, from each named method's energies on r²SCAN+rVV10's structures, with a value for each temperature. The spread is the range of the methods' logarithms. rev-vdW-DF2 and optB88-vdW are close kin, so their agreement shows little. Gases are ideal, with their translation, rigid rotation, symmetry number and spin. Calculated vibrations are r²SCAN+rVV10's harmonic ones, of the whole molecule and of the surface's light atoms that it engages. A small imaginary one counts as real, and any under 50 cm⁻¹ is raised to that. Estimated vibrations come from a rule of ours, which turns a gas's rigid motions into soft vibrations and is fitted to calculated ones, so their prefactors are only typical ones. On 919 calculated states, most of them outside that fit, it misses the free energy's thermal part by 12% on average (about 13-fold in a rate at 280 °C), and by far more with bulky ligands, so it's shifted to match a like calculated state where there is one. For a bulky precursor that is bonded or reacting on an insulator's layer, that shift instead comes from fits of ours to how tightly its structure is held, made on about 4,000 calculated states. With each face left out in turn, they miss those states' thermal part by 5% on average (about threefold in a rate at 250 °C). They're less sure in the most crowded states, and at a top that is no saddle. On a conductor's layer the same fits are used, and are less sure, since they were made on insulators. They're corrected there by half of their mean miss on the clean face, for that precursor or else for others. Every site is taken to cover 0.2 nm², to match the calculated one, to ignore its neighbours and to trap each molecule that strikes it while it's empty. Desorption follows from that by detailed balance. “At once” marks a constant over kT/h, about 10¹³ s⁻¹, where this theory fails and no spread is given. A reaction's rate is how fast an unreacted site is converted for good, if that were its only reaction. A product can fall back until its by-product leaves, or until a further step uses it up, which is assumed to take a second. Only the time that a site spends unreacted is counted, so a rate can exceed that step's. A reaction with no barrier, whose product lies below the bound molecule, is taken straight from the gas, with no wait as that molecule, so its rate is an upper limit. A layer's group that leaves as a molecule counts as lost only once it's in the gas. An H atom that splits off an arriving molecule on a metal is assumed not to return. The rate includes the wait for a molecule, so it can't exceed the collisions, and methods that all reach that limit may still differ on the barrier. Tunnelling, other conformers and a weakly bound molecule's free gliding are left out, so the spread isn't the whole error. These are single steps on an ideal face, and not rates of growth.", "celsius": [150, 250, 350], "pressures_Pa": {"precursor": 10, "inhibitor": 100, "co-reactant": 100}}, "surfaces": {"Mo(110)": {"is": "bare Mo(110)", "work_function_eV": {"r²SCAN+rVV10": 4.74}}, "HfO₂": {"is": "amorphous HfO₂ with 6.7 OH per nm²", "note": "This is one patch of 1.2 nm² of one glass, whose sites differ from each other and from other patches'.", "slab's_band_edges_from_the_vacuum_eV": {"r²SCAN+rVV10": {"highest_filled": -5.69, "lowest_empty": -1.4}, "HSE06-D3(BJ)": {"highest_filled": -6.39, "lowest_empty": -1.07}}}}, "precursor_on_the_clean_surfaces": {"HfO₂": {"cell": "1.19 nm², 105 atoms before the gas, 1×1 k-points and 540 eV", "whole_molecule": {"held_by": "1 bond between its In and the face's O", "shortest_distances_Å": {"its In to the face's O": 2.34}, "bader_charge_of_the_bound_molecule_e": -0.05, "binding_energy_eV": {"r²SCAN+rVV10": -1.26, "rev-vdW-DF2": -0.95, "optB88-vdW": -1.16, "HSE06-D3(BJ)": -1.37, "ωB97M-V": -1.26, "spread": "0.42 eV (33%)"}, "vibrations": "calculated", "desorption": {"log10_prefactor_per_second_at_250_C": 18.3, "log10_rate_constant_per_second": {"r²SCAN+rVV10": [4.5, 7.1, 8.9], "rev-vdW-DF2": [8.1, 10.1, 11.4], "optB88-vdW": [5.7, 8.1, 9.7], "HSE06-D3(BJ)": [3.1, 6.0, 8.0], "ωB97M-V": [4.5, 7.2, 8.9], "spread": [5.0, 4.1, 3.4]}}}, "fastest_reaction_by_r²SCAN+rVV10_at_250_C": {"equation": "O–H* + InMe₃ → O–InMe₂* + CH₄", "sort": "exchange of its Me with the face's O–H", "lengths_at_its_top_Å": {"O–H, parting": 1.23, "In–C, parting": 2.45, "H–C, forming": 1.4, "In–O, forming": 2.2}, "barrier_eV": {"r²SCAN+rVV10": 0.43, "rev-vdW-DF2": 0.4, "optB88-vdW": 0.42, "HSE06-D3(BJ)": 0.54, "ωB97M-V": 0.67, "spread": "0.27 eV (63%)"}, "top_eV": {"r²SCAN+rVV10": -0.82, "rev-vdW-DF2": -0.56, "optB88-vdW": -0.74, "HSE06-D3(BJ)": -0.84, "ωB97M-V": -0.59, "spread": "0.28 eV (34%)"}, "reaction_energy_with_the_by_product_in_the_gas_eV": {"r²SCAN+rVV10": -1.91, "rev-vdW-DF2": -1.68, "optB88-vdW": -1.85, "HSE06-D3(BJ)": -1.9, "ωB97M-V": -1.8, "spread": "0.23 eV (12%)"}, "desorption_barrier_of_the_by_product_eV": {"r²SCAN+rVV10": 0.12, "rev-vdW-DF2": 0.08, "optB88-vdW": 0.14, "HSE06-D3(BJ)": 0.13, "ωB97M-V": 0.12, "spread": "0.06 eV (50%)"}, "vibrations": "calculated", "log10_prefactor_per_second_at_250_C": 12.5}, "log10_rate_of_the_fastest_reaction_per_site_per_second": {"r²SCAN+rVV10": [4.3, 4.3, 4.2], "rev-vdW-DF2": [4.3, 3.8, 3.0], "optB88-vdW": [4.3, 4.2, 4.0], "HSE06-D3(BJ)": [4.3, 4.3, 4.2], "ωB97M-V": [4.3, 3.9, 3.2], "spread": [0.0, 0.5, 1.2]}, "other_reactions": [{"equation": "InMe₃ → InMe₂* + Me*", "doubts": ["Some of these results are doubtful; see the notes after them."], "r²SCAN+rVV10": {"reaction_energy_eV": -1.05}, "notes_on_the_results": {"doubts": ["At 250 °C its product mostly falls back.", "Its saddle is very loose, or another motion's."]}}]}}, "inhibitor_on_the_clean_surfaces": {"Mo(110)": {"cell": "1.12 nm², 64 atoms before the gas, 3×3 k-points and 510 eV", "whole_molecule": {"held_by": "1 bond between its N and the face's Mo", "shortest_distances_Å": {"its N to the face's Mo": 2.45}, "its_most_stretched_bond": "Si–N, by 5%", "bader_charge_of_the_bound_molecule_e": -0.12, "binding_energy_eV": {"r²SCAN+rVV10": -1.33, "rev-vdW-DF2": -1.1, "optB88-vdW": -1.15, "spread": "0.23 eV (17%)"}, "vibrations": "calculated", "desorption": {"log10_prefactor_per_second_at_250_C": 18.6, "log10_rate_constant_per_second": {"r²SCAN+rVV10": [3.2, 6.1, 8.1], "rev-vdW-DF2": [5.9, 8.4, 10.0], "optB88-vdW": [5.3, 7.9, 9.6], "spread": [2.7, 2.3, 1.9]}}}, "fastest_reaction_by_r²SCAN+rVV10_at_250_C": {"equation": "SiMe₃(NMe₂) → C₅H₁₄NSi* + H*, by C–H scission", "doubts": ["Some of these results are doubtful; see the notes after them."], "sort": "scission of one of its C–H bonds", "lengths_at_its_top_Å": {"C–H, parting": 1.43}, "bader_charge_of_the_gas's_atoms_at_its_end_e": -1.11, "barrier_eV": {"r²SCAN+rVV10": 0.41, "rev-vdW-DF2": 0.4, "optB88-vdW": 0.48, "spread": "0.08 eV (20%)"}, "top_eV": {"r²SCAN+rVV10": -0.92, "rev-vdW-DF2": -0.7, "optB88-vdW": -0.67, "spread": "0.25 eV (27%)"}, "reaction_energy_eV": {"r²SCAN+rVV10": -2.35, "rev-vdW-DF2": -2.03, "optB88-vdW": -1.97, "spread": "0.38 eV (16%)"}, "vibrations": "calculated", "log10_prefactor_per_second_at_250_C": 12.0, "notes_on_the_results": {"doubts": ["Its reaction energy is that of a lower form of the product, to which no way was calculated."]}}, "log10_rate_of_the_fastest_reaction_per_site_per_second": {"r²SCAN+rVV10": [5.4, 5.3, 5.3], "rev-vdW-DF2": [5.4, 5.3, 4.8], "optB88-vdW": [5.4, 5.2, 4.6], "spread": [0.0, 0.1, 0.7]}, "other_reactions": [{"equation": "SiMe₃(NMe₂) → SiC₄H₁₂N* + CH₃*", "doubts": ["Some of these results are doubtful; see the notes after them."], "r²SCAN+rVV10": {"reaction_energy_eV": -2.36}, "notes_on_the_results": {"doubts": ["Its reaction energy is that of a lower form of the product, to which no way was calculated."]}}, {"equation": "SiMe₃(NMe₂) → SiMe₃* + NMe₂*", "doubts": ["Some of these results are doubtful; see the notes after them."], "r²SCAN+rVV10": {"reaction_energy_eV": -2.42}, "notes_on_the_results": {"doubts": ["No path was found.", "On its path the molecule comes near its periodic image, so the values include that contact."]}}]}, "HfO₂": {"cell": "1.19 nm², 105 atoms before the gas, 1×1 k-points and 540 eV", "whole_molecule": {"held_by": "1 bond between its N and the face's Hf", "shortest_distances_Å": {"its N to the face's Hf": 2.73}, "its_most_stretched_bond": "Si–N, by 4%", "bader_charge_of_the_bound_molecule_e": 0.02, "binding_energy_eV": {"r²SCAN+rVV10": -1.17, "rev-vdW-DF2": -0.89, "optB88-vdW": -1.18, "HSE06-D3(BJ)": -1.27, "ωB97M-V": -1.31, "spread": "0.42 eV (36%)"}, "vibrations": "calculated", "desorption": {"log10_prefactor_per_second_at_250_C": 19.3, "log10_rate_constant_per_second": {"r²SCAN+rVV10": [6.9, 9.3, 10.9], "rev-vdW-DF2": [10.4, 12.1, "at once"], "optB88-vdW": [6.9, 9.3, 10.9], "HSE06-D3(BJ)": [5.8, 8.4, 10.1], "ωB97M-V": [5.3, 8.0, 9.8], "spread": [5.1, 4.1, null]}}}, "fastest_reaction_by_r²SCAN+rVV10_at_250_C": {"equation": "O–H* + SiMe₃(NMe₂) → O–SiMe₃* + HNMe₂", "sort": "exchange of its NMe₂ with the face's O–H", "lengths_at_its_top_Å": {"O–H, parting": 1.67, "H–N, forming": 1.04, "Si–O, forming": 1.85}, "barrier_eV": {"r²SCAN+rVV10": 0.76, "rev-vdW-DF2": 0.59, "optB88-vdW": 0.73, "HSE06-D3(BJ)": 0.84, "ωB97M-V": 0.98, "spread": "0.39 eV (51%)"}, "top_eV": {"r²SCAN+rVV10": -0.41, "rev-vdW-DF2": -0.29, "optB88-vdW": -0.45, "HSE06-D3(BJ)": -0.43, "ωB97M-V": -0.33, "spread": "0.16 eV (39%)"}, "reaction_energy_with_the_by_product_in_the_gas_eV": {"r²SCAN+rVV10": -0.96, "rev-vdW-DF2": -0.85, "optB88-vdW": -0.94, "HSE06-D3(BJ)": -1.02, "ωB97M-V": -0.95, "spread": "0.17 eV (18%)"}, "desorption_barrier_of_the_by_product_eV": {"r²SCAN+rVV10": 0.95, "rev-vdW-DF2": 0.84, "optB88-vdW": 1.01, "HSE06-D3(BJ)": 0.97, "ωB97M-V": 0.93, "spread": "0.17 eV (18%)"}, "vibrations": "calculated", "log10_prefactor_per_second_at_250_C": 11.8}, "log10_rate_of_the_fastest_reaction_per_site_per_second": {"r²SCAN+rVV10": [1.0, 0.4, -0.1], "rev-vdW-DF2": [-0.4, -0.8, -1.0], "optB88-vdW": [1.5, 0.7, 0.2], "HSE06-D3(BJ)": [1.0, 0.5, 0.0], "ωB97M-V": [-0.3, -0.4, -0.8], "spread": [1.9, 1.5, 1.2]}, "other_reactions": [{"equation": "SiMe₃(NMe₂) → SiMe₃* + NMe₂*, with further changes of bonds", "doubts": ["Some of these results are doubtful; see the notes after them."], "r²SCAN+rVV10": {"reaction_energy_eV": -1.41}, "notes_on_the_results": {"doubts": ["Bonds other than its own changed too, and the energies include that.", "Its reaction energy is that of a lower form of the product, to which no way was calculated."]}}]}}, "inhibitor_layers": {"Mo(110)": {"form": "a layer of SiC₅H₁₄N from SiMe₃(NMe₂), held by C–Mo and N–Mo bonds (SiMe₃(NMe₂) → SiC₅H₁₄N* + ½ H₂)", "molecules_in_the_cell": 3, "molecules_per_nm2": 2.0, "height_Å": 5.5, "bonds_to_the_face": {"C–Mo": {"for_each_molecule": 2.3, "mean_Å": 2.36}, "N–Mo": {"for_each_molecule": 1.0, "mean_Å": 2.44}}, "share_of_the_face_hidden_from_above": 0.82, "widest_opening_from_above_Å": 1.9, "widest_opening_with_one_missing_Å": 7.2, "energy_of_adding_the_first_eV": {"r²SCAN+rVV10": -1.64, "rev-vdW-DF2": -1.46, "optB88-vdW": -1.42, "spread": "0.22 eV (13%)"}, "loss_by_heat": {"equation": "C₅H₁₄NSi* → CH₂* + C₄H₁₂NSi*", "doubts": ["Only the scission of one of each molecule's Si–C bonds was searched. Its other bonds may part far sooner.", "Some of these results are doubtful; see the notes after them."], "top_eV": {"r²SCAN+rVV10": 0.28, "rev-vdW-DF2": 0.26, "optB88-vdW": 0.36, "spread": "0.10 eV (36%)"}, "reaction_energy_eV": {"r²SCAN+rVV10": -0.34, "rev-vdW-DF2": -0.27, "optB88-vdW": -0.13, "spread": "0.21 eV (62%)"}, "vibrations": "calculated and estimated", "log10_rate_of_crossing_its_top_per_molecule_per_second": {"r²SCAN+rVV10": [9.5, 10.1, 10.5], "rev-vdW-DF2": [9.8, 10.3, 10.7], "optB88-vdW": [8.6, 9.4, 9.9], "spread": [1.2, 0.9, 0.8]}, "notes_on_the_results": {"doubts": ["By r²SCAN+rVV10 at 250 °C its product mostly falls back, so its rate of crossing is an upper limit on its decomposing by this path.", "In C₅H₁₄NSi* → CH₂* + C₄H₁₂NSi* nothing was followed to the gas. Its products lie where the path ended, which may be far above their lowest places. So the molecule may decompose nearly as fast as it crosses that top."]}}, "loss_by_H₂O": {"equation": "C₅H₁₄NSi* + H₂O → SiMe₃(NMe₂) + OH*", "doubts": ["Some of these results are doubtful; see the notes after them."], "top_eV": {"r²SCAN+rVV10": 0.18, "rev-vdW-DF2": 0.24, "optB88-vdW": 0.16, "spread": "0.08 eV (44%)"}, "reaction_energy_with_the_by_product_in_the_gas_eV": {"r²SCAN+rVV10": 0.45, "rev-vdW-DF2": 0.39, "optB88-vdW": 0.39, "spread": "0.06 eV (13%)"}, "the_same_with_the_product_settled_to_a_lower_form_which_the_rates_do_not_use_eV": {"r²SCAN+rVV10": -0.12, "rev-vdW-DF2": -0.11, "optB88-vdW": -0.07, "spread": "0.05 eV (42%)"}, "vibrations": "calculated", "log10_rate_per_molecule_per_second": {"r²SCAN+rVV10": [1.1, 1.3, 1.6], "rev-vdW-DF2": [0.4, 0.8, 1.1], "optB88-vdW": [1.3, 1.5, 1.7], "spread": [0.9, 0.7, 0.6]}, "notes_on_the_results": {"doubts": ["This is of H₂O's binding. The face has rearranged under the bound molecule, in that 1 of its Mo–H and 1 of its Mo–C bonds parted. The binding includes that, and no barrier to it was searched for.", "The layer is crowded, in that its weakest molecule gains 0.4 eV less than a lone one in r²SCAN+rVV10. Any one molecule's loss can relieve that, so a fast loss may only thin the layer."]}}}, "HfO₂": {"height_Å": 3.5, "bonds_to_the_face": {"Si–O": {"for_each_molecule": 1.0, "mean_Å": 1.66}}, "share_of_the_face_hidden_from_above": 0.76, "widest_opening_from_above_Å": 3.5, "widest_opening_with_one_missing_Å": 5.1, "face's_protons_left_in_the_cell": {"O–H": 5}, "energy_of_adding_the_first_eV": {"r²SCAN+rVV10": -1.02, "rev-vdW-DF2": -0.89, "optB88-vdW": -1.01, "HSE06-D3(BJ)": -1.08, "ωB97M-V": -1.03, "spread": "0.19 eV (19%)"}, "loss_by_heat": {"equation": "C₃H₉OSi* + H* → C₃H₁₀OSi", "top_eV": {"r²SCAN+rVV10": 0.8, "rev-vdW-DF2": 0.73, "optB88-vdW": 0.74, "HSE06-D3(BJ)": 0.8, "ωB97M-V": 0.88, "spread": "0.15 eV (19%)"}, "note": "In r²SCAN+rVV10 its top is crossed far faster than this, and the rate is set by the escape of what leaves.", "reaction_energy_with_the_by_product_adsorbed_eV": {"r²SCAN+rVV10": 0.79, "rev-vdW-DF2": 0.72, "optB88-vdW": 0.72, "HSE06-D3(BJ)": 0.78, "ωB97M-V": 0.82, "spread": "0.10 eV (13%)"}, "reaction_energy_with_the_by_product_in_the_gas_eV": {"r²SCAN+rVV10": 2.28, "rev-vdW-DF2": 2.02, "optB88-vdW": 2.25, "HSE06-D3(BJ)": 2.31, "ωB97M-V": 2.36, "spread": "0.34 eV (15%)"}, "vibrations": "calculated", "log10_rate_per_molecule_per_second": {"r²SCAN+rVV10": [-7.8, -2.8, 0.5], "rev-vdW-DF2": [-4.7, -0.3, 2.6], "optB88-vdW": [-7.4, 0.8], "HSE06-D3(BJ)": [-8.2, -3.1, 0.3], "ωB97M-V": [-8.7, -3.6, -0.1]}}, "loss_by_H₂O": {"equation": "C₃H₉OSi* + H₂O → C₃H₁₀OSi + OH*", "top_eV": {"r²SCAN+rVV10": 0.07, "rev-vdW-DF2": 0.14, "optB88-vdW": 0.12, "HSE06-D3(BJ)": 0.21, "ωB97M-V": 0.15, "spread": "0.14 eV"}, "reaction_energy_with_the_by_product_in_the_gas_eV": {"r²SCAN+rVV10": 0.47, "rev-vdW-DF2": 0.45, "optB88-vdW": 0.6, "HSE06-D3(BJ)": 0.62, "ωB97M-V": 0.55, "spread": "0.17 eV (36%)"}, "vibrations": "calculated", "log10_rate_per_molecule_per_second": {"r²SCAN+rVV10": [0.6, 1.0, 1.1], "rev-vdW-DF2": [0.1, 0.3, 0.5], "optB88-vdW": [0.1, 0.5, 0.7], "HSE06-D3(BJ)": [-0.7, -0.3, 0.0], "ωB97M-V": [-0.4, 0.3, 0.5], "spread": [1.3, 1.3, 1.1]}}}}, "precursor_on_a_full_layer": {"Mo(110)": {"note": "These take the layer as given, though r²SCAN+rVV10 doesn't show it to stay at 150 or 250 or 350 °C.", "cell": "1.54 nm², with 151 atoms in the slab and its layer, 2×2 k-points and a cutoff of 510 eV", "whole_molecule": {"held_by": "no bond or hydrogen bond, going by distances", "shortest_distances_Å": {"its In to an inhibitor's H": 2.68}, "height_of_its_In_above_the_undisturbed_layer's_highest_heavy_atom_Å": 0.6, "bader_charge_of_the_bound_molecule_e": -0.03, "binding_energy_eV": {"r²SCAN+rVV10": -0.51, "rev-vdW-DF2": -0.36, "optB88-vdW": -0.54, "spread": "0.18 eV (35%)"}, "vibrations": "estimated", "desorption": {"log10_prefactor_per_second_at_250_C": 16.3, "log10_rate_constant_per_second": {"r²SCAN+rVV10": [11.6, 12.5, 13.1], "rev-vdW-DF2": ["at once", "at once", "at once"], "optB88-vdW": [11.3, 12.2, 12.9]}}}, "fastest_reaction_by_r²SCAN+rVV10_at_250_C": {"doubts": ["Some of these results are doubtful; see the notes after them."], "sort": "scission of its In–Me bond", "barrier_eV": {"r²SCAN+rVV10": 0.63, "rev-vdW-DF2": 0.75, "optB88-vdW": 0.88, "spread": "0.25 eV (40%)"}, "top_eV": {"r²SCAN+rVV10": 0.12, "rev-vdW-DF2": 0.39, "optB88-vdW": 0.35, "spread": "0.27 eV (225%)"}, "reaction_energy_eV": {"r²SCAN+rVV10": -2.09, "rev-vdW-DF2": -1.8, "optB88-vdW": -1.8, "spread": "0.29 eV (14%)"}, "vibrations": "estimated", "log10_prefactor_per_second_at_250_C": 10.0, "notes_on_the_results": {"doubts": ["A constrained structure stands in for its transition state, so its rate is rough.", "Its top is a structure with the whole precursor held where its way in between the inhibitors was hardest in the learned potential. That top, and so the barrier, are those of getting in between the inhibitors, and not of the change in bonds.", "The search moved inhibitors by up to 1.6 Å across the face, and the energies include that. No barrier to those moves was calculated, so the layer may block more than this shows.", "Other bonds changed too, or an inhibitor was pushed up, and the energies include that."]}}, "log10_rate_of_the_fastest_reaction_per_site_per_second": {"r²SCAN+rVV10": [-4.4, -4.0, -3.7], "rev-vdW-DF2": [-7.6, -6.6, -5.9], "optB88-vdW": [-7.1, -6.2, -5.6], "spread": [3.2, 2.6, 2.2]}}, "HfO₂": {"note": "These take the layer as given, though r²SCAN+rVV10 doesn't show it to stay at 350 °C.", "cell": "1.19 nm², with 141 atoms in the slab and its layer, 1×1 k-points and a cutoff of 540 eV", "not_searched": ["The clean face's reaction InMe₃ → InMe₂* + Me* wasn't searched here."], "whole_molecule": {"held_by": "bonding of its In to the face's O", "shortest_distances_Å": {"its In to the face's O": 2.32}, "height_of_its_In_above_the_undisturbed_layer's_highest_heavy_atom_Å": -3.1, "bader_charge_of_the_bound_molecule_e": -0.03, "binding_energy_eV": {"r²SCAN+rVV10": -0.76, "rev-vdW-DF2": -0.34, "optB88-vdW": -0.65, "HSE06-D3(BJ)": -0.83, "ωB97M-V": -0.89, "spread": "0.55 eV (72%)"}, "vibrations": "estimated", "desorption": {"log10_rate_constant_per_second": {"r²SCAN+rVV10": [12.7, "at once", "at once"], "rev-vdW-DF2": ["at once", "at once", "at once"], "optB88-vdW": ["at once", "at once", "at once"], "HSE06-D3(BJ)": [12.0, "at once", "at once"], "ωB97M-V": [11.1, 12.9, "at once"]}}}, "fastest_reaction_by_r²SCAN+rVV10_at_250_C": {"equation": "O–H* + InMe₃ → O–InMe₂* + CH₄", "sort": "exchange of its Me with the face's O–H", "lengths_at_its_top_Å": {"O–H, parting": 1.24, "In–C, parting": 2.37, "H–C, forming": 1.41, "In–O, forming": 2.19}, "barrier_eV": {"r²SCAN+rVV10": 0.52, "rev-vdW-DF2": 0.46, "optB88-vdW": 0.49, "HSE06-D3(BJ)": 0.61, "ωB97M-V": 0.73, "spread": "0.27 eV (52%)"}, "top_eV": {"r²SCAN+rVV10": -0.24, "rev-vdW-DF2": 0.12, "optB88-vdW": -0.16, "HSE06-D3(BJ)": -0.21, "ωB97M-V": -0.17, "spread": "0.36 eV (150%)"}, "reaction_energy_with_the_by_product_in_the_gas_eV": {"r²SCAN+rVV10": -1.84, "rev-vdW-DF2": -1.56, "optB88-vdW": -1.81, "HSE06-D3(BJ)": -1.82, "ωB97M-V": -1.83, "spread": "0.28 eV (15%)"}, "desorption_barrier_of_the_by_product_eV": "The products lie under 0.1 eV higher apart than where the path ended, which may be a strained state.", "vibrations": "calculated and estimated", "log10_prefactor_per_second_at_250_C": 12.5}, "log10_rate_of_the_fastest_reaction_per_site_per_second": {"r²SCAN+rVV10": [-0.8, -1.4, -1.7], "rev-vdW-DF2": [-5.2, -4.9, -4.7], "optB88-vdW": [-1.8, -2.2, -2.4], "HSE06-D3(BJ)": [-1.1, -1.6, -2.0], "ωB97M-V": [-1.7, -2.1, -2.3], "spread": [4.4, 3.5, 3.0]}}}, "precursor_on_a_layer_with_one_molecule_missing": {"Mo(110)": {"note": "These take the layer as given, though r²SCAN+rVV10 doesn't show it to stay at 150 or 250 or 350 °C.", "cell": "1.54 nm², with 130 atoms in the slab and its layer, 2×2 k-points and a cutoff of 510 eV", "not_searched": ["No further reaction was searched, since in the learned potential the precursor reacts freely with the face itself."], "whole_molecule": {"held_by": "no bond or hydrogen bond, going by distances", "shortest_distances_Å": {"its C to the face's Mo": 2.7}, "height_of_its_In_above_the_undisturbed_layer's_highest_heavy_atom_Å": -0.3, "bader_charge_of_the_bound_molecule_e": -0.06, "binding_energy_eV": {"r²SCAN+rVV10": -0.73, "rev-vdW-DF2": -0.58, "optB88-vdW": -0.71, "spread": "0.15 eV (21%)"}, "vibrations": "estimated", "desorption": {"log10_prefactor_per_second_at_250_C": 16.3, "log10_rate_constant_per_second": {"r²SCAN+rVV10": [9.0, 10.4, 11.3], "rev-vdW-DF2": [10.7, 11.8, 12.5], "optB88-vdW": [9.2, 10.6, 11.5], "spread": [1.7, 1.4, 1.2]}}}, "fastest_reaction_by_r²SCAN+rVV10_at_250_C": {"equation": "InMe₃ → InMe₂* + Me*, where the product has changes beyond this equation (1 more CH₃ parted from the In)", "doubts": ["Some of these results are doubtful; see the notes after them."], "sort": "scission of its In–Me bond", "reaction_energy_eV": {"r²SCAN+rVV10": -4.12, "rev-vdW-DF2": -3.73, "optB88-vdW": -3.63, "spread": "0.49 eV (12%)"}, "vibrations": "estimated", "notes_on_the_results": {"doubts": ["No barrier was found on the path to its product, so its rate is an upper limit.", "That nothing hinders its way from the gas is the learned potential's finding alone.", "Other bonds changed too, or an inhibitor was pushed up, and the energies include that."]}}, "log10_rate_of_the_fastest_reaction_per_site_per_second": {"r²SCAN+rVV10": [4.3, 4.3, 4.2], "rev-vdW-DF2": [4.3, 4.3, 4.2], "optB88-vdW": [4.3, 4.3, 4.2], "spread": [0.0, 0.0, 0.0]}, "other_reactions": [{"equation": "InMe₃ → its products* (In–C parted)", "doubts": ["Some of these results are doubtful; see the notes after them."], "r²SCAN+rVV10": {"reaction_energy_eV": -4.12}, "notes_on_the_results": {"doubts": ["No barrier was found.", "That nothing hinders its way from the gas is the learned potential's finding alone."]}}]}, "HfO₂": {"note": "These take the layer as given, though r²SCAN+rVV10 doesn't show it to stay at 350 °C.", "cell": "1.19 nm², with 129 atoms in the slab and its layer, 1×1 k-points and a cutoff of 540 eV", "not_searched": ["The clean face's reaction InMe₃ → InMe₂* + Me* wasn't searched here."], "whole_molecule": {"held_by": "bonding of its In to the face's O", "shortest_distances_Å": {"its In to the face's O": 2.36}, "height_of_its_In_above_the_undisturbed_layer's_highest_heavy_atom_Å": -3.2, "bader_charge_of_the_bound_molecule_e": -0.05, "binding_energy_eV": {"r²SCAN+rVV10": -1.25, "rev-vdW-DF2": -0.92, "optB88-vdW": -1.21, "HSE06-D3(BJ)": -1.36, "ωB97M-V": -1.32, "spread": "0.44 eV (35%)"}, "vibrations": "estimated", "desorption": {"log10_prefactor_per_second_at_250_C": 19.0, "log10_rate_constant_per_second": {"r²SCAN+rVV10": [5.7, 8.2, 10.0], "rev-vdW-DF2": [9.6, 11.4, 12.6], "optB88-vdW": [6.1, 8.6, 10.2], "HSE06-D3(BJ)": [4.3, 7.1, 9.0], "ωB97M-V": [4.8, 7.5, 9.4], "spread": [5.3, 4.3, 3.6]}}}, "fastest_reaction_by_r²SCAN+rVV10_at_250_C": {"equation": "O–H* + InMe₃ → O–InMe₂* + CH₄", "sort": "exchange of its Me with the face's O–H", "lengths_at_its_top_Å": {"O–H, parting": 1.29, "In–C, parting": 2.47, "H–C, forming": 1.36, "In–O, forming": 2.17}, "barrier_eV": {"r²SCAN+rVV10": 0.86, "rev-vdW-DF2": 0.81, "optB88-vdW": 0.83, "HSE06-D3(BJ)": 0.97, "ωB97M-V": 1.06, "spread": "0.25 eV (29%)"}, "top_eV": {"r²SCAN+rVV10": -0.38, "rev-vdW-DF2": -0.11, "optB88-vdW": -0.39, "HSE06-D3(BJ)": -0.4, "ωB97M-V": -0.26, "spread": "0.29 eV (76%)"}, "reaction_energy_with_the_by_product_in_the_gas_eV": {"r²SCAN+rVV10": -2.03, "rev-vdW-DF2": -1.77, "optB88-vdW": -2.02, "HSE06-D3(BJ)": -2.06, "ωB97M-V": -2.0, "spread": "0.29 eV (14%)"}, "desorption_barrier_of_the_by_product_eV": "The products lie under 0.1 eV higher apart than where the path ended, which may be a strained state.", "vibrations": "calculated and estimated", "log10_prefactor_per_second_at_250_C": 12.3}, "log10_rate_of_the_fastest_reaction_per_site_per_second": {"r²SCAN+rVV10": [2.0, 1.1, 0.5], "rev-vdW-DF2": [-1.3, -1.6, -1.8], "optB88-vdW": [2.0, 1.1, 0.5], "HSE06-D3(BJ)": [1.8, 1.2, 0.6], "ωB97M-V": [0.4, -0.1, -0.5], "spread": [3.3, 2.8, 2.4]}, "other_reactions": [{"equation": "O–[C₃H₉Si]* + InMe₃ → O–InMe₂* + [C₃H₉Si]Me, where the inhibitor's group is in square brackets", "r²SCAN+rVV10": {"reaction_energy_with_the_by_product_in_the_gas_eV": 0.18}}]}}, "comparison": {"about": "These are calculated steps on ideal slabs, and no forecast of whether or where a film grows, even where the methods agree. A rule that we built on such steps called 22 of 50 published cases of selective deposition rightly (44%), where always saying “no selectivity” gets 25. What follows comes from the same states as the rates above. The precursor's uptake is how often an empty site gains it for at least a second. Where the bound molecule stays that long, every collision is assumed to count, less any that a calculated saddle before that state turns back. Otherwise it's the collisions times the chance of its likeliest reaction that leaves its central atom there. It has a range where a product can fall back or carry that atom off, or where the whole molecule, if it ignored its neighbours, would fill most sites but leaves within a second, as the further step that uses that state up takes a second or no time. Where r²SCAN+rVV10 has a by-product leave within that second, its calculated exit is the further step, and gives no range. By our own criterion the inhibitor stays where a lone molecule takes the layer's form within 100 s at 100 Pa, and then can't return to the gas within a second. A form that loses an H to a metal, or an acidic one to a bare metallic nitride's N or a metal's adsorbed O (whose hop to the metal is assumed), stays instead unless it's over 0.2 eV uphill in free energy, with that H adsorbed or gone as H₂ at 0.1 Pa, and always where we lack the H's energy. The layer is then taken to be complete, unless heat removes one of its molecules, or takes one over the top of a scission on a metal (other than a β hydrogen's), within a second, which may only thin it, and the precursor then has no rate. Nor has it where a form that wouldn't last crosses such a top, or loses one of two fragments other than H, sooner than it returns to the gas. Otherwise, where no form stays the surface is taken to be clean, though a few molecules may still break there, and where only another form does, whose layer wasn't calculated, the precursor has no rate. A layer is full by our own cut-off on what a further molecule gains, and a missing molecule's site is as it was before the inhibitor came. Further bonds, cross-links and reactions of a molecule's leftover ligands are left out, and only a few sorts of loss were searched. A form that has given off a by-product is assumed not to return, though on a hydroxylated oxide it might, by taking a neighbouring OH's proton.", "the_inhibitor's_fate": {"Mo(110)": {"note": "These leave out a possible way of decomposing, which wasn't searched.", "r²SCAN+rVV10": ["thins or decomposes", "thins or decomposes", "thins or decomposes"], "rev-vdW-DF2": ["thins or decomposes", "thins or decomposes", "thins or decomposes"], "optB88-vdW": ["thins or decomposes", "thins or decomposes", "thins or decomposes"]}, "HfO₂": {"r²SCAN+rVV10": ["stays", "stays", "thins or decomposes"], "rev-vdW-DF2": ["stays", "stays", "thins or decomposes"], "optB88-vdW": ["stays", "stays", "thins or decomposes"], "HSE06-D3(BJ)": ["stays", "stays", "thins or decomposes"], "ωB97M-V": ["stays", "stays", "stays"]}}, "log10_of_the_precursor's_uptake_on_Mo(110)_over_that_on_HfO₂": {"without the inhibitor": {"r²SCAN+rVV10": [0.0, 0.0, 0.0], "rev-vdW-DF2": [0.0, 0.5, 1.2], "optB88-vdW": [0.0, 0.0, 0.2], "spread": [0.0, 0.5, 1.2]}}, "at_250_C": {"the inhibitor": "By r²SCAN+rVV10, on Mo(110) the inhibitor thins or decomposes, and on HfO₂ it stays. On Mo(110) heat breaks up a better-held molecule of the layer in very roughly 10^-10 s (C₅H₁₄NSi* → CH₂* + C₄H₁₂NSi*, -0.3 eV), though its fragments may rejoin. What that leaves can differ from the calculated gap. On Mo(110) H₂O removes a better-held molecule of the layer in about 10^-1 s (C₅H₁₄NSi* + H₂O → SiMe₃(NMe₂) + OH*, +0.4 eV), which may only thin it, as it's crowded. What that leaves can differ from the calculated gap. On HfO₂ heat removes a better-held molecule of the layer in about 10^3 s (C₃H₉OSi* + H* → C₃H₁₀OSi, +2.3 eV). What that leaves can differ from the calculated gap. On HfO₂ H₂O removes a better-held molecule of the layer in about 10^-1 s (C₃H₉OSi* + H₂O → C₃H₁₀OSi + OH*, +0.5 eV). What that leaves can differ from the calculated gap. On HfO₂ one more molecule would still lower the free energy, by about 0.8 eV, so a real layer is probably denser, and may block better.", "without the inhibitor": "By r²SCAN+rVV10, on Mo(110) the precursor is taken up by reacting (InMe₃ → InCH₃* + CH₃* + CH₃*, in which further bonds part too), at about 10^4 s⁻¹. On Mo(110) DFT didn't search for a barrier on the way to that path's start, so the rate may be too high. On HfO₂ the precursor is taken up by reacting (O–H* + InMe₃ → O–InMe₂* + CH₄), at about 10^4 s⁻¹. Its calculated uptake is within tenfold on the two by all 3 methods. It's over 1 s⁻¹ on both by all 3 methods."}}, "run_times": {"about": "Measured hours of all the calculations that this pair draws on, most of which other records share. A card is a GPU.", "programs": ["dft", "dft", "PET-MAD-S 1.6.0", "simple-dftd3 1.7"], "r²SCAN+rVV10": {"core_hours": 1630.1}, "rev-vdW-DF2": {"core_hours": 145.85}, "optB88-vdW": {"core_hours": 157.35}, "HSE06-D3(BJ)": {"core_hours": 104.81, "card_hours": 0.21}, "ωB97M-V": {"core_hours": 298.55, "card_hours": 0.46}, "searches, and other runs": {"core_hours": 629.52, "card_hours": 0.25}}}